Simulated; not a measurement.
{"formula": "Er2Mg3Ru", "space_group": "P4/mmm", "property": "phonon-limited electrical resistivity", "method": {"name": "Harmonic phonons and their coupling to the electrons by linear response in r²SCAN, without spin–orbit coupling, and then the Boltzmann equation, whose result our own script scales to the converged plasma energy", "program": "our DFT code", "known_error": "In our tests it gave 0.35 to 1.6 times the measured resistivities of 37 compounds, and typically 0.85 times, but no crystal in those tests has 4f moments."}, "notes": ["The mesh of phonons stands for a supercell 12 Å wide. The electrons' smearing of 0.4 eV, with which the phonons were calculated, can hide a weak charge-density wave. For the sums over the Fermi surface, the phonons and their coupling were interpolated onto a much denser mesh.", "The resistivity that is given without an axis is the inverse of the conductivity's mean over directions, the mean free path is a mean too, and the plasma energy a root mean square.", "The 4f moments of Er, which would scatter the carriers too, are left out.", "In our tests on 20 superconductors, λ in r²SCAN was typically 1.5 times the value inferred from experiment.", "The remaining notes are on the crystal's structure and ground state.", "Er is calculated as trivalent, with its 4f electrons held in the core, so their moment and levels are left out. Its PAW file is pslibrary's, regenerated with an added f projector that was set by agreement with VASP."], "caution": "Some of these results are doubtful; see the notes after them.", "values": {"resistivity_300K_microohm_cm": 9.6, "resistivity_by_axis_300K_microohm_cm": {"a": 9.5, "c": 9.7}, "resistivity_rise_300K_percent_per_K": 0.36, "resistivity_77K_microohm_cm": 1.5, "resistivity_of_8nm_wire_along_best_of_three_axes_300K_microohm_cm": 22, "current_weighted_mean_free_path_300K_nm": 18, "drude_lifetime_300K_fs": 21, "electronic_thermal_conductivity_by_wiedemann_franz_300K_W_per_m_K": 77, "plasma_energy_eV": 4.9, "plasma_energy_by_axis_eV": {"a": 4.9, "c": 5.0}, "root_mean_square_fermi_speed_1e6_m_per_s": 0.73, "states_of_both_spins_at_fermi_level_per_eV_per_atom": 0.4, "electron_phonon_coupling_lambda": 0.22, "transport_electron_phonon_coupling": 0.2, "phonon_energy_below_which_half_of_the_transport_coupling_lies_meV": 18, "phonon_energy_below_which_half_of_the_resistivity_at_77K_lies_meV": 13}, "structure": {"cell": {"a": 3.357, "c": 12.263}, "sites": [["Er", "2g", 0, 0, 0.3675], ["Mg", "1a", 0, 0, 0], ["Mg", "2h", 0.5, 0.5, 0.1627], ["Ru", "1d", 0.5, 0.5, 0.5]], "relaxed_in": "r²SCAN", "starting_structure": "a calculated one from the Materials Project"}, "ground_state": {"method": "r²SCAN", "program": "our DFT code", "energy_above_hull_meV_per_atom": 0, "magnetic_order_without_4f_moments": "none"}, "notes_on_the_results": {"notes": ["In μΩ cm, the resistivity is 1207 times the transport coupling, λ_tr, over the square of the plasma energy in eV, times 0.96 for how fully 300 K excites the phonons, and times 1.00 for the rest: the current favours the states that scatter least, and the bands change within kT of the Fermi level. The rise with temperature and the value at 77 K are by Ziman's formula, which at 77 K lay 10 to 80% above the full Boltzmann equation in our tests.", "The wire is a square one along a, the best of three directions at right angles, whose walls scatter every electron diffusely. Wires in other directions may differ: in our two tests on cubic metals, they gave up to 7% more in NiAl, and about twice as much in ReO₃.", "The mean free path isn't scaled to the converged plasma energy, and its convergence with the mesh for the Fermi surface wasn't checked. With an eighth of the points on the mesh for the Fermi surface, the resistivity comes out within 1%, and the wire's differs by under 1%. The full mesh's density of states is within 3% of the converged one. The phonons' own mesh wasn't refined. At q = (0, 0, 0.5), q = (0.5, 0, 0.5) and q = (0.5, 0.5, 0.5) in the reciprocal axes of the cell that is given, where a distortion would double the primitive cell, the phonons are merely interpolated, so an instability there could be missed."]}, "run_times": {"this_property": ["Our DFT code, r²SCAN single point, 2 runs (6 atoms): 9 s (64 k-points) and 17 s (676 k-points) on 4 vCPUs (Intel Xeon).", "Our DFT code, r²SCAN relaxation (6 atoms, 256 k-points, 5 steps): 18 s on 4 vCPUs (Intel Xeon).", "Our DFT code, r²SCAN DFPT electron–phonon coupling with its ground state, Boltzmann resistivity and Eliashberg equations (6 atoms, 432 k-points, 16-point q-mesh, 8,192-point fine k- and q-mesh): 6.1 min on 60 vCPUs (Intel Xeon).", "Together these used 6.1 vCPU-hours."]}}